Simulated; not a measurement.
{"formula": "Pd3PtAu", "space_group": "P2_1/c", "property": "orbital make-up of the electronic states", "method": {"name": "r²SCAN, with Löwdin's projections of the states", "program": "our DFT code", "known_error": "In our tests on 61 crystals, our DFT code and VASP agreed within 0.05 eV on a centre and 1 point on a share nine times in ten, but another choice of orbitals often changes a share by 10 to 60% of itself, and typically moves a centre by 0.1 eV, or by 0.3 for an early metal's d and 0.7 for a metal's p."}, "notes": ["Our DFT code projects the states on free atoms' orbitals, made orthogonal by Löwdin's method, and our own script averages over energy, so counts and shares are approximate.", "A shell's centre is the mean energy of the middle 80% of its filled states, over all its element's atoms, and its marks are the means around their 10% and 90% points. Its count includes its share of the bonds, so a formally empty shell has one too.", "Energies are from the Fermi level, and states are counted down to −12 eV. A shell may have gaps between its marks, so its centre is a mean and needn't be a level. Weight in a distant band can pull a mark far out, and the centre too.", "Densities of states are of both spins, and are converged to about 5%, except beside narrow peaks and in dips. Those at the Fermi level are averaged over about 0.1 eV, so beside a steep edge they take in its tail.", "The rest of the states lies in shells that aren't named, such as most elements' outer s, or in no orbital, as between the atoms. Most metals' empty p shells aren't projected on, so their neighbours' counts and shares take in part of that weight.", "These states are calculated without spin–orbit coupling, which would split Au 5d and Pt 5d."], "caution": "The crystal's structure or ground state is in some doubt; see the notes after the results.", "structure": {"cell": {"a": 6.835, "b": 5.599, "c": 9.282, "beta": 119.22}, "sites": [["Pd", "4e", 0.0029, 0.1258, 0.2487], ["Pd", "4e", 0.1942, 0.6239, 0.0487], ["Pd", "4e", 0.3992, 0.1251, 0.851], ["Pt", "4e", 0.1934, 0.1233, 0.0456], ["Au", "4e", 0.4029, 0.6275, 0.8486]], "relaxed_in": "r²SCAN", "starting_structure": "a calculated one from the Alexandria database"}, "values": {"filled_shells": {"Pd 4d": {"electrons_per_atom": 9.3, "centre_eV": -2.45, "lower_mark_eV": -4.9, "upper_mark_eV": -0.5}, "Pt 5d": {"electrons_per_atom": 9.0, "centre_eV": -2.91, "lower_mark_eV": -5.3, "upper_mark_eV": -0.5}, "Au 5d": {"electrons_per_atom": 9.7, "centre_eV": -4.09, "lower_mark_eV": -5.7, "upper_mark_eV": -1.3}}, "states_at_the_fermi_level_per_eV_per_atom": 1.15, "mean_states_per_eV_per_atom_in_ranges_from_the_fermi_level": {"−1.5 to 0 eV": 1.66, "−0.3 to 0 eV": 1.51, "0 to 0.3 eV": 0.91, "0 to 1.5 eV": 0.42}, "shares_at_the_fermi_level_percent": {"Pd 4d": 61, "Pt 5d": 27, "Au 5d": 6, "the rest": 7}, "states_at_the_fermi_level_per_eV_per_atom_of_its_element": {"Pd 4d": 1.18, "Pt 5d": 1.55, "Au 5d": 0.32}}, "ground_state": {"method": "r²SCAN", "program": "our DFT code", "energy_above_hull_meV_per_atom": 27, "magnetic_order": "ferromagnetic"}, "notes_on_the_results": {"notes": ["Within 1.5 eV of the Fermi level the density of states, per eV and atom and averaged over about 0.1 eV, is highest (1.89) at −0.45 eV. Within 1.5 eV of the Fermi level it is lowest (0.25) at the upper end of that range.", "The remaining notes are on the crystal's structure and ground state.", "DFT often gives a metal weak moments that the real one lacks, so this one's may not be real.", "The moments vanish in a run with spin–orbit coupling, so the magnetic order that is given may exist only without it."]}, "run_times": {"this_property": ["Our DFT code, r²SCAN single point with density of states (20 atoms, 210 k-points, 960-point k-mesh for the density of states, spin-polarised): 16 min on 16 vCPUs (Intel Xeon)."]}}